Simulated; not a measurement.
{"formula": "Li2PaCoH8", "space_group": "P2/m", "property": "orbital make-up of the electronic states", "method": {"name": "r²SCAN, with Löwdin's projections of the states", "program": "our DFT code", "known_error": "In our tests on 61 crystals, our DFT code and VASP agreed within 0.05 eV on a centre and 1 point on a share nine times in ten, but another choice of orbitals often changes a share by 10 to 60% of itself, and typically moves a centre by 0.1 eV, or by 0.3 for an early metal's d and 0.7 for a metal's p."}, "notes": ["Our DFT code projects the states on free atoms' orbitals, made orthogonal by Löwdin's method, and our own script averages over energy, so counts and shares are approximate.", "A shell's centre is the mean energy of the middle 80% of its filled states, over all its element's atoms, and its marks are the means around their 10% and 90% points. Its count includes its share of the bonds, so a formally empty shell has one too.", "Energies are from the Fermi level, and states are counted down to −12 eV, or −17 for Pa 6d. A shell may have gaps between its marks, so its centre is a mean and needn't be a level. Weight in a distant band can pull a mark far out, and the centre too.", "In reality the 5f states of Pa are much changed by spin–orbit coupling and by correlation, which are left out, so their figures are only a rough guide.", "Densities of states are of both spins, and are converged to about 5%, except beside narrow peaks and in dips. Those at the Fermi level are averaged over about 0.1 eV, so beside a steep edge they take in its tail.", "The rest of the states lies in shells that aren't named, such as most elements' outer s, or in no orbital, as between the atoms. Most metals' empty p shells aren't projected on, so their neighbours' counts and shares take in part of that weight.", "The d shell of Pa is wide enough to take in part of the neighbours' states, so its weight in the filled states and at the Fermi level can be too high.", "The remaining notes are on the crystal's structure and ground state.", "Few compounds of Pa have been made, so a missing competing phase is likelier than usual.", "A partly filled 5f shell has several states in r²SCAN, and a calculation can end in one that is up to 0.1 eV per atom above the lowest, with another gap and another ranking of the magnetic orders. In our tests, r²SCAN's volumes for metals with moments on uranium, plutonium or americium ran from 6% too small to 15% too large.", "The ground state's moments on protactinium are the spins alone, without the orbital moments that spin–orbit coupling brings. The real moments on protactinium, and their order, may be quite different, and in many such metals they vanish.", "DFT can miss strong correlation in the 5f bands of protactinium, so the real states at the Fermi level may be quite different.", "r²SCAN can give a metal moments that are too large, or that the real one lacks, and can choose the wrong order."], "caution": "The crystal's structure or ground state is in some doubt; see the notes after the results.", "structure": {"cell": {"a": 4.413, "b": 4.289, "c": 5.225, "beta": 104.34}, "sites": [["Li", "2m", 0.434, 0, 0.72], ["Pa", "1b", 0, 0.5, 0], ["Co", "1h", 0.5, 0.5, 0.5], ["H", "2m", 0.2061, 0, 0.9604], ["H", "2n", 0.4391, 0.5, 0.7916], ["H", "4o", 0.2435, 0.2522, 0.3991]], "relaxed_in": "r²SCAN", "starting_structure": "a calculated one from the Alexandria database"}, "values": {"filled_shells": {"Pa 6d": {"electrons_per_atom": 2.6, "centre_eV": -5.15, "lower_mark_eV": -7.3, "upper_mark_eV": -2.3}, "Pa 5f": {"electrons_per_atom": 1.9, "centre_eV": -1.39, "lower_mark_eV": -4.7, "upper_mark_eV": -0.1}, "Co 3d": {"electrons_per_atom": 7.9, "centre_eV": -3.18, "lower_mark_eV": -5.9, "upper_mark_eV": -2.1}, "H 1s": {"electrons_per_atom": 1.2, "centre_eV": -5.35, "lower_mark_eV": -7.9, "upper_mark_eV": -3.6}}, "states_at_the_fermi_level_per_eV_per_atom": 0.18, "mean_states_per_eV_per_atom_in_ranges_from_the_fermi_level": {"−1.5 to 0 eV": 0.11, "−0.3 to 0 eV": 0.17, "0 to 0.3 eV": 0.23, "0 to 1.5 eV": 0.64}, "shares_at_the_fermi_level_percent": {"Pa 5f": 66, "Co 3d": 18, "Pa 6d": 9, "H 1s": 6, "the rest": 2}, "states_at_the_fermi_level_per_eV_per_atom_of_its_element": {"Pa 6d": 0.2, "Pa 5f": 1.44, "Co 3d": 0.39, "H 1s": 0.016}}, "ground_state": {"method": "r²SCAN", "program": "our DFT code", "energy_above_hull_meV_per_atom": 64, "magnetic_order": "ferromagnetic", "kind_of_order_is_decided_in_this_method": false}, "notes_on_the_results": {"notes": ["Within 1.5 eV of the Fermi level the density of states, per eV and atom and averaged over about 0.1 eV, is highest (1.00) at +1.25 eV. It stays above half of that from +0.33 to +1.43 eV. Within 1.5 eV of the Fermi level it is lowest (0.006) at the lower end of that range.", "The remaining notes are on the crystal's structure and ground state.", "The magnetic order is undecided, since the lowest states are too close to rank with confidence.", "Spin–orbit coupling takes the ground state's density of states at the Fermi level from 0.18 to 0.24 per eV per atom."]}, "run_times": {"this_property": ["Our DFT code, r²SCAN single point with density of states (12 atoms, 448 k-points, 2,925-point k-mesh for the density of states, spin-polarised): 36 s on 16 vCPUs (AMD EPYC)."]}}